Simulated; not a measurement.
{"formula": "Ag2CdSiSeS3", "space_group": "Cm", "property": "Pockels effect", "method": {"name": "r²SCAN perturbation theory for χ⁽²⁾, the Raman tensors, the Born charges and the vibrations at Γ, in a clamped cell at 0 K and at low optical frequency", "program": "The DFT code, with our own scripts for combining those by Veithen, Gonze and Ghosez's formula", "known_error": "In our tests on three crystals whose gaps in r²SCAN are under 1.5 eV, CdSe's r was 0.9 times the measured one, GaAs's 1.4 times, and CuCl's had the wrong sign."}, "notes": ["r is in Voigt's notation, with x along a, y along b and z normal to both. Symmetry gives the entries that aren't listed, and all change sign in the inverted crystal.", "Each largest value is over all polarisations of the light and directions of the field. The field's sense, which isn't given, is the one that makes r positive, and its parts' signs follow that.", "A field E changes the refractive index n by −n³rE/2.", "The electrons' and the ions' parts are given for the six largest entries only.", "The remaining notes are on the crystal's structure and ground state.", "r²SCAN puts Cu's and Ag's filled d levels too high, so such a compound's gap is typically 0.6 to 1.1 eV too narrow, and can close."], "values": {"largest_r_pm_per_V": 3.31, "largest_n3r_pm_per_V": 52.6, "largest_n3r_over_the_permittivity_along_the_field_pm_per_V": 5.59, "of_the_largest_r": {"light_polarised": "at θ = 52° from z and φ = 0° from x", "field": "at θ = 58° from z and φ = 0° from x", "electrons_part_pm_per_V": 1.93, "ions_part_pm_per_V": 1.38, "clamped_permittivity_along_the_field": 9.52, "vibrations_that_give_most": [{"frequency_cm-1": 235, "part_pm_per_V": 0.73, "kinetic_energy": "74% on S and 16% on Se"}, {"frequency_cm-1": 128, "part_pm_per_V": 0.45, "kinetic_energy": "43% on Se and 35% on Ag"}, {"frequency_cm-1": 337, "part_pm_per_V": -0.33, "kinetic_energy": "62% on S, 25% on Si and 13% on Se"}]}, "of_the_largest_n3r_over_the_permittivity": {"light_polarised": "at θ = 55° from z and φ = 0° from x", "field": "at θ = 48° from z and φ = 0° from x", "refractive_index": 2.513, "r_pm_per_V": 3.27, "electrons_part_pm_per_V": 1.95, "ions_part_pm_per_V": 1.32, "clamped_permittivity_along_the_field": 9.27, "vibrations_that_give_most": [{"frequency_cm-1": 235, "part_pm_per_V": 0.7, "kinetic_energy": "74% on S and 16% on Se"}, {"frequency_cm-1": 128, "part_pm_per_V": 0.5, "kinetic_energy": "43% on Se and 35% on Ag"}]}, "r_pm_per_V": {"r42": 2.68, "r51": -2.48, "r13": -2.23, "r23": 1.75, "r11": -0.44, "r31": -0.38, "r53": -0.37, "r62": -0.26, "r21": 0.23, "r33": 0.02}, "electrons_parts_pm_per_V": {"r42": 0.66, "r51": -1.13, "r13": -1.13, "r23": 0.68, "r11": -0.31, "r31": -0.53}, "ions_parts_pm_per_V": {"r42": 2.02, "r51": -1.35, "r13": -1.09, "r23": 1.07, "r11": -0.13, "r31": 0.14}, "refractive_indices_for_light_polarised": {"along b": 2.452, "at θ = 50° from z and φ = 180° from x": 2.482, "at θ = 40° from z and φ = 0° from x": 2.515}}, "structure": {"cell": {"a": 8.005, "b": 7.876, "c": 7.055, "beta": 124.02}, "sites": [["Ag", "4b", 0, 0.2284, 0], ["Cd", "2a", 0.4811, 0, 0.4862], ["Si", "2a", 0.9773, 0, 0.4823], ["Se", "2a", 0.321, 0, 0.7285], ["S", "2a", 0.8676, 0, 0.6972], ["S", "4b", 0.3756, 0.2827, 0.2621]], "relaxed_in": "r²SCAN", "starting_structure": "a calculated one from the Open Quantum Materials Database"}, "ground_state": {"method": "r²SCAN", "program": "dft", "energy_above_hull_meV_per_atom": 25, "magnetic_order": "none"}, "notes_on_the_results": {"notes": ["The electrons' response keeps r²SCAN's own gap, which is about 1.2 eV on its k-mesh, though a mesh can miss the band edges. The cell is clamped, as above its acoustic resonances, so the part that a piezoelectric strain adds is left out.", "The product n³r is largest for about the same light and field as r."]}, "run_times": {"this_property": ["r²SCAN DFPT Raman tensors and χ⁽²⁾ with their ground state (8 atoms, 4×4×4 k-mesh, 567-point k-mesh for the density and further k-points of its own for the field's response): 5.0 min on 16 vCPUs (AMD EPYC).", "r²SCAN DFPT Γ-point phonons, permittivity and Born charges with their ground state (8 atoms, 128 k-points, further k-points of its own for the field's response): 75 s on 16 vCPUs (AMD EPYC).", "Together these used 99 vCPU-minutes."]}}